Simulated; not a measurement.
{"material": "amorphous Ti₇₁Ta₁₆Zr₁₃ oxide", "nominal_atomic_percent": {"O": 67.53, "Ta": 5.19, "Ti": 23.05, "Zr": 4.22}, "how_its_cells_were_made": "The learned potential PET-MAD-S 1.6 cooled 6 melts of about 101 atoms (starting temperature 3000 to 3400 K) at 65 to 75 K/ps, with its pressure corrected to DFT's, to 45% of their starting temperature, and then to 300 K in a few ps. VASP, in r²SCAN+rVV10 without spin, then relaxed each glass's atoms and volume at 0 K. Springs kept the hot anions from pairing. So fast a quench leaves more disorder than a real glass has, and the composition may really crystallise or unmix.", "cell": "Number 4 of 6. One cell's values scatter about the glass's.", "atoms_in_the_cell": {"O": 66, "Ta": 4, "Ti": 24, "Zr": 4}, "structure": {"method": "A learned potential's quench, last relaxed in r²SCAN+rVV10 by our DFT code.", "cubic_cell_side_angstrom": 10.526, "positions_angstrom": {"O": [[10.03, 7.78, 4.38], [6.84, 5.32, 5.91], [2.65, 2.22, 4.8], [4.95, 8.54, 2.13], [1.82, 8.98, 0.9], [2.52, 7.83, 3.35], [6.29, 0.91, 5.35], [4.88, 8.34, 5.0], [0.8, 4.48, 3.24], [0.14, 0.39, 0.02], [8.58, 5.33, 3.81], [7.51, 8.84, 5.14], [0.26, 5.19, 8.95], [2.46, 0.38, 2.97], [3.56, 7.43, 10.44], [3.37, 4.92, 4.99], [0.28, 2.42, 5.14], [3.68, 3.24, 2.01], [10.45, 2.02, 8.54], [6.8, 9.45, 0.06], [4.42, 9.97, 10.08], [2.62, 5.78, 8.25], [9.07, 0.35, 5.14], [1.61, 5.84, 0.44], [1.64, 7.42, 5.98], [6.37, 3.75, 2.48], [9.23, 9.56, 7.95], [6.51, 9.88, 7.84], [2.48, 1.14, 0.64], [5.74, 7.45, 9.33], [3.9, 4.72, 10.16], [5.85, 4.46, 8.05], [8.29, 7.97, 2.55], [7.24, 7.36, 7.25], [8.21, 4.02, 9.44], [8.64, 2.93, 1.61], [3.58, 8.6, 7.91], [5.56, 1.17, 1.38], [4.68, 1.27, 3.66], [9.48, 8.63, 10.31], [7.75, 1.33, 9.76], [4.93, 1.47, 8.92], [1.04, 4.65, 6.34], [8.0, 2.86, 4.35], [4.13, 3.1, 6.96], [8.38, 6.56, 9.39], [4.78, 6.47, 6.79], [2.63, 2.93, 9.02], [0.74, 7.77, 8.74], [5.56, 3.42, 4.93], [9.57, 6.34, 6.86], [1.38, 10.08, 5.39], [5.9, 6.3, 3.95], [5.91, 3.34, 10.49], [9.18, 5.4, 1.21], [0.81, 3.3, 0.29], [3.92, 0.46, 6.61], [6.33, 5.7, 1.01], [7.76, 0.14, 2.78], [8.83, 3.65, 6.97], [3.78, 6.04, 2.15], [1.87, 0.1, 8.66], [0.14, 9.89, 3.15], [0.36, 7.21, 1.85], [8.13, 1.4, 7.15], [0.41, 1.81, 2.56]], "Ta": [[0.81, 6.34, 7.29], [7.53, 4.25, 0.72], [1.78, 3.97, 4.79], [8.76, 9.45, 3.76]], "Ti": [[4.7, 3.35, 8.98], [3.66, 10.37, 8.31], [6.12, 0.68, 10.19], [4.72, 4.68, 1.31], [1.35, 1.7, 9.67], [1.16, 10.49, 1.53], [4.08, 7.02, 8.51], [2.34, 7.25, 1.43], [1.18, 0.94, 4.26], [0.05, 9.5, 9.1], [4.47, 1.75, 5.53], [3.76, 1.47, 2.0], [9.05, 2.29, 5.69], [6.97, 4.67, 4.11], [8.72, 2.38, 8.59], [10.44, 3.37, 1.9], [7.38, 10.38, 6.38], [1.24, 8.45, 4.56], [9.46, 6.67, 2.89], [4.89, 4.6, 6.23], [4.46, 7.48, 3.47], [5.12, 8.46, 0.29], [6.22, 7.28, 5.72], [1.92, 4.6, 9.64]], "Zr": [[7.96, 5.39, 7.73], [10.19, 6.68, 10.39], [7.69, 8.48, 8.99], [6.61, 1.69, 3.26]]}}, "density": {"method": "The volume that VASP's r²SCAN+rVV10 gave after the learned potential's quench.", "known_error": "It was 4% from the measured density (root mean square) in 45 oxide glasses and dense films.", "g_per_cm3": 4.69}, "thermal_conductivity": {"method": "Calculated by the harmonic theory of Allen and Feldman, in r²SCAN+rVV10 without spin, by our plane-wave PAW DFT code. That relaxed the cell's atoms again at its volume, to 0.003 eV/Å, and found its force constants by perturbation theory, at 500 eV and Γ. They were interpolated to 4×4×4 wavevectors, with the long-ranged forces of the Born charges. A mode's diffusivity sums its couplings to the others by the heat flux, and we gave that sum's delta function a Gaussian's standard deviation of 1.3 meV, which is four spacings of the lower half of the modes. The modes have Bose–Einstein statistics, and the structure is frozen at every temperature. Anharmonicity, the long free paths of sound waves, any electrons' heat and a film's interfaces are left out.", "known_error": "It usually reads low, and it failed its check on films. For about 55 bulk oxide glasses at room temperature, it gave a median 0.8 of the measured value, and 0.65 to 1.1 for eight in ten. About a quarter of those were measured as diffusivities, which we multiplied by our own heat capacities. For 19 oxide and nitride films the median was 0.8 too, but that range was 0.5 to 1.6, and it predicted the changes between one laboratory's films no better than assuming none. In–Zn and In–Ga–Zn oxides read 0.45 to 0.75, and no oxide of Hf or Zr could be checked. Other temperatures are nearly unchecked, and the cold values can be much lower still, as Si₃N₄'s was at 100 K.", "at_300_k_w_per_m_k": 1.01, "along_x_y_and_z_at_300_k_w_per_m_k": [1.03, 1.02, 0.984], "by_temperature_w_per_m_k": {"100 K": 0.448, "150 K": 0.659, "200 K": 0.816, "250 K": 0.931, "300 K": 1.01, "400 K": 1.12, "500 K": 1.18, "600 K": 1.22}}, "dielectric_response": {"method": "Perturbation theory in r²SCAN+rVV10 by our DFT code, on a shifted 2×2×2 mesh, with the ions' part from the harmonic modes at Γ. One soft mode can dominate that part in a cell.", "known_error": "These weren't themselves checked against measurements. In 356 oxide cells both constants were a median 2% above those of a method in VASP, whose static constant erred by about 25% against measured oxides. That one was 1.6 to 1.8 times too high for five of nine films with much La or Zr, and only 0.4 to 0.6 of the four highest measured constants, those of Nb₂O₅, SrTa₂O₆, LaLuO₃ and a bismuth borate.", "electronic_dielectric_constant": 5.19, "static_dielectric_constant": 25.2, "mean_born_charges_e": {"O": -2.61, "Ta": 6.38, "Ti": 5.23, "Zr": 5.39}}, "run_times": ["r²SCAN+rVV10 relaxation, perturbation theory with a field and Allen–Feldman sums in our DFT code (98 atoms): 330 s on 16 vCPUs (AMD EPYC)."]}